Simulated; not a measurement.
{"formula": "Sr2MgRhO6", "space_group": "I4/m", "property": "quasiparticle band gap", "method": {"name": "G₀W₀ from r²SCAN, without phonons or spin–orbit coupling", "program": "VASP 6.6.1", "known_error": "We have no test on such magnets, and in our tests on 16 magnetic insulators of 3d metals, G₀W₀ from r²SCAN missed the measured gap, mostly an optical one, by 0.35 eV on average and by 1.1 at worst, and was usually too narrow, but in one more, which r²SCAN leaves nearly without a gap, it was 2.3 eV too narrow."}, "notes": ["The remaining notes are on the crystal's structure and ground state.", "r²SCAN can choose the wrong magnetic order, or give one to a crystal that really has none."], "caution": "The crystal's structure or ground state is in some doubt; see the notes after the results.", "structure": {"cell": {"a": 5.534, "c": 7.922}, "sites": [["Sr", "4d", 0, 0.5, 0.25], ["Mg", "2a", 0, 0, 0], ["Rh", "2b", 0, 0, 0.5], ["O", "4e", 0, 0, 0.2576], ["O", "8h", 0.2241, 0.2914, 0]], "relaxed_in": "r²SCAN", "starting_structure": "a calculated one from the Alexandria database"}, "values": {"band_gap_eV": null}, "ground_state": {"method": "r²SCAN", "program": "our DFT code", "energy_above_hull_meV_per_atom": 0, "band_gap_eV": 0.29, "magnetic_order": "antiferromagnetic"}, "notes_on_the_results": {"notes": ["G₀W₀ gives no result, since VASP's run in r²SCAN ended with no gap, and so would screen the crystal as a metal.", "The remaining notes are on the crystal's structure and ground state.", "Without a U, the gap in r²SCAN of a compound with moments on an open d shell can be several times too narrow.", "The ground state leaves out spin–orbit coupling, which is strong on Rh, and can change or remove the moments, and with them the order and any gap."]}, "run_times": {"this_property": ["VASP, ground state for G₀W₀, unfinished (20 atoms, 2 k-points): 2.1 min on 16 vCPUs (AMD EPYC)."]}}